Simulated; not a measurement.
{"formula": "NbPd5Zn4", "space_group": "P4/mmm", "property": "optical response and colour of a metal", "method": {"name": "r²SCAN", "program": "dft", "known_error": "In our tests on 21 metals, its reflectance near 633 nm missed the measured one by 4 percentage points in the median, but by 19 to 28 in copper, TiN and AuAl₂, and in an earlier test by 38 in VN."}, "notes": ["The spectrum is that of independent particles, without local fields or spin–orbit coupling. The free electrons' damping isn't calculated, but taken as 0.1 eV. The transitions between bands are smeared by 0.1 eV, and their lifetimes, which would smooth peaks and dips, are left out.", "A reflectance is a flat surface's at normal incidence, and the colour is that of its mirror reflection in daylight. They and ε are means over polarisations. The film is free-standing and has that mean ε, and the sunlight is AM1.5G. The sphere is far smaller than the wavelength, and a value for a range is a mean over photon energy.", "The lowest plasmon is taken as the first energy at which ε₁ rises through zero with an ε₂ under 2, or under 5 if that zero is sharp."], "values": {"unscreened_plasma_energy_of_free_electrons_eV": 5.55, "least_unscreened_plasma_energy_over_polarisations_eV": 5.45, "polarisation_of_plasmon_and_onset": "none, as they are those of the mean ε", "lowest_plasmon_eV": null, "interband_onset_eV": null, "reflectance_percent": {"450 nm": 52, "550 nm": 60, "633 nm": 65, "650 nm": 66}, "permittivity_at_633_nm": {"ε1": -9.5, "ε2": 15}, "interband_ε2": {"0.5 eV": 56, "0.75 eV": 58, "1 eV": 46, "1.25 eV": 29, "1.5 eV": 22, "2 eV": 14, "3 eV": 11, "5 eV": 7.4}, "plasmonic_quality_−ε1/ε2_at_633_nm": 0.63, "colour_CIELAB": {"L*": 82, "a*": 0, "b*": 8, "C*": 8}, "sunlight_absorbed_by_an_opaque_piece_percent": 34, "daylight_through_a_10_nm_film_percent": 30, "width_of_hyperbolic_range_eV": 0.0, "absorption_of_a_small_sphere_in_water_um2_per_um3": {"400 to 700 nm": 20, "700 to 1350 nm": 4.4}, "mean_interband_ε2_from_800_to_2500_nm": 42}, "structure": {"cell": {"a": 2.864, "c": 17.505}, "sites": [["Nb", "1a", 0, 0, 0], ["Pd", "1d", 0.5, 0.5, 0.5], ["Pd", "2h", 0.5, 0.5, 0.1136], ["Pd", "2h", 0.5, 0.5, 0.3065], ["Zn", "2g", 0, 0, 0.2102], ["Zn", "2g", 0, 0, 0.4033]], "relaxed_in": "r²SCAN", "starting_structure": "a calculated one from the Alexandria database"}, "ground_state": {"method": "r²SCAN", "program": "dft", "energy_above_hull_meV_per_atom": 5, "magnetic_order": "none"}, "notes_on_the_results": {"notes": ["The free electrons' plasma energy is 5.55 eV (5.4 across c and 5.8 along c). The mean ε₁ first rises through zero at 11.26 eV, but with an ε₂ of 2.1 that is too damped to count as a plasmon. With such a loss a zero counts only if its width is under a fifth of its energy, and this one's width is 6.07 eV. The mean ε has no plasmon up to 24 eV.", "The mean ε₂ of the transitions between bands is already over 1 at 0.3 eV, the lowest energy that is looked at, so no onset is given.", "At 633 nm, by axis, ε is −4.7 + 17i across c and −19 + 12i along c. Depending on the polarisation, it reflects 57% across c and 80% along c, a contrast of 23 points.", "The absorption of a small sphere of it in water has no strong, clear peak between 0.5 and 5 eV, but rises to 61 μm² per μm³ by 5 eV. The sphere's plasmon needs ε₁ near −3.5 and a small ε₂.", "From 3.52 eV to 3.64 eV, ε₁ is negative for one polarisation and positive for another. But to count as hyperbolic it has to be larger in size than ε₂ in both, and no such range is 0.05 eV wide. Within that stretch it comes nearest at 3.56 eV, where ε is −2.0 + 8.8i across c and 0.19 + 8.5i along c."]}, "run_times": {"this_property": ["r²SCAN single point with independent-particle optics (10 atoms, 484 k-points, 242-point k-mesh for the optics, 153 bands, k·p interpolation between the k-points): 2.0 min on 4 vCPUs (AMD EPYC)."]}}